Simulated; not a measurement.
{"formula": "La2RhIrGa", "space_group": "P4/nmm", "property": "orbital make-up of the electronic states", "method": {"name": "r²SCAN, with Löwdin's projections of the states", "program": "our DFT code", "known_error": "In our tests on 61 crystals, our DFT code and VASP agreed within 0.05 eV on a centre and 1 point on a share nine times in ten, but another choice of orbitals often changes a share by 10 to 60% of itself, and typically moves a centre by 0.1 eV, or by 0.3 for an early metal's d and 0.7 for a metal's p."}, "notes": ["Our DFT code projects the states on free atoms' orbitals, made orthogonal by Löwdin's method, and our own script averages over energy, so counts and shares are approximate.", "A shell's centre is the mean energy of the middle 80% of its filled states, over all its element's atoms, and its marks are the means around their 10% and 90% points. Its count includes its share of the bonds, so a formally empty shell has one too.", "Energies are from the Fermi level, and states are counted down to −12 eV, or −17 for La 5d, Ga 4s and Ga 4p. A shell may have gaps between its marks, so its centre is a mean and needn't be a level. Weight in a distant band can pull a mark far out, and the centre too.", "Densities of states are of both spins, and are converged to about 5%, except beside narrow peaks and in dips. Those at the Fermi level are averaged over about 0.1 eV, so beside a steep edge they take in its tail.", "The rest of the states lies in shells that aren't named, such as most elements' outer s, or in no orbital, as between the atoms. Most metals' empty p shells aren't projected on, so their neighbours' counts and shares take in part of that weight.", "The d shell of La is wide enough to take in part of the neighbours' states, so its weight in the filled states and at the Fermi level can be too high.", "The f shell of La is empty in the free atom, so its count is mixed in from other states, and its weight in the filled states and at the Fermi level depends much on the projection.", "These states are calculated without spin–orbit coupling, which would split Ir 5d."], "structure": {"origin_choice": 2, "cell": {"a": 4.278, "c": 13.254}, "sites": [["La", "2c", 0.25, 0.25, 0.179], ["La", "2c", 0.25, 0.25, 0.6035], ["Rh", "2a", 0.75, 0.25, 0], ["Ir", "2c", 0.25, 0.25, 0.3817], ["Ga", "2c", 0.25, 0.25, 0.9029]], "relaxed_in": "r²SCAN", "starting_structure": "a calculated one from the Alexandria database"}, "values": {"filled_shells": {"La 5d": {"electrons_per_atom": 2.0, "centre_eV": -2.4, "lower_mark_eV": -4.5, "upper_mark_eV": -0.4}, "La 4f": {"electrons_per_atom": 0.2, "centre_eV": -1.86, "lower_mark_eV": -3.0, "upper_mark_eV": -0.5}, "Rh 4d": {"electrons_per_atom": 8.3, "centre_eV": -2.57, "lower_mark_eV": -4.3, "upper_mark_eV": -1.3}, "Ir 5d": {"electrons_per_atom": 8.1, "centre_eV": -2.25, "lower_mark_eV": -3.0, "upper_mark_eV": -1.5}, "Ga 4s": {"electrons_per_atom": 1.2, "centre_eV": -6.61, "lower_mark_eV": -7.6, "upper_mark_eV": -2.3}, "Ga 4p": {"electrons_per_atom": 2.1, "centre_eV": -2.36, "lower_mark_eV": -4.5, "upper_mark_eV": -0.5}}, "states_at_the_fermi_level_per_eV_per_atom": 0.42, "mean_states_per_eV_per_atom_in_ranges_from_the_fermi_level": {"−1.5 to 0 eV": 0.57, "−0.3 to 0 eV": 0.46, "0 to 0.3 eV": 0.5, "0 to 1.5 eV": 0.76}, "shares_at_the_fermi_level_percent": {"La 5d": 49, "Ga 4p": 18, "Rh 4d": 9, "Ir 5d": 6, "La 4f": 4, "Ga 4s": 1, "the rest": 13}, "states_at_the_fermi_level_per_eV_per_atom_of_its_element": {"La 5d": 0.51, "La 4f": 0.039, "Rh 4d": 0.19, "Ir 5d": 0.13, "Ga 4s": 0.02, "Ga 4p": 0.38}}, "ground_state": {"method": "r²SCAN", "program": "our DFT code", "energy_above_hull_meV_per_atom": 42, "magnetic_order": "none"}, "notes_on_the_results": {"notes": ["Within 1.5 eV of the Fermi level the density of states, per eV and atom and averaged over about 0.1 eV, is highest (1.60) at the lower end of that range. Within 1.5 eV of the Fermi level it is lowest (0.37) at −0.35 eV."]}, "run_times": {"this_property": ["Our DFT code, r²SCAN single point with density of states (10 atoms, 192 k-points, 1,125-point k-mesh for the density of states): 20 s on 16 vCPUs (AMD EPYC)."]}}